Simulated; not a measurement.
{"formula": "Ti4InC2Se", "space_group": "P-6m2", "property": "relaxed structure and formation energy", "method": {"name": "r²SCAN", "program": "dft", "known_error": "On alloys and other crystals with few anions or none in our tests, it missed measured formation enthalpies by 0.05 eV per atom and volumes by 1.5% on average. Its competing phases and elements may have used any of our builds. Put on one zero, their energies agreed within 0.13 meV per atom in nine of ten, but about one magnetic run in fifty ended in another state."}, "notes": ["A learned potential took the relaxation's first steps, and DFT finished it. No distortion of lower symmetry was looked for, except any that an order of spins or orbitals brings, so the crystal may be unstable against one.", "The hull is built from a list of measured and predicted phases of these elements, in the same method. Most of those were relaxed by a learned potential and then loosely by DFT, which in a few left the potential's cell as it was.", "In our tests the cohesive energies of 22 transition metals missed by 0.4 eV per atom on average, and a compound carries its elements' errors in proportion.", "The states at the Fermi level are averaged over about 0.1 eV.", "A label such as Ti1 counts that element's sites, in the structure's order.", "Our list of phases has no other structure of this formula, so none was compared."], "structure": {"cell": {"a": 3.197, "c": 12.878}, "sites": [["Ti", "2g", 0, 0, 0.3576], ["Ti", "2h", "1/3", "2/3", 0.1867], ["In", "1a", 0, 0, 0], ["C", "2i", "2/3", "1/3", 0.2701], ["Se", "1d", "1/3", "2/3", 0.5]], "relaxed_in": "r²SCAN", "before_relaxation": {"source": "a calculated one from the Open Quantum Materials Database", "space_group": "P-6m2", "cell": {"a": 3.204, "c": 12.901}, "sites": [["Ti", "2g", 0, 0, 0.3571], ["Ti", "2h", "1/3", "2/3", 0.1861], ["In", "1a", 0, 0, 0], ["C", "2i", "2/3", "1/3", 0.2692], ["Se", "1d", "1/3", "2/3", 0.5]]}}, "values": {"formation_energy_eV_per_atom": -0.998, "energy_above_hull_meV_per_atom": 9, "cohesive_energy_eV_per_atom": 5.86, "band_gap_eV": 0.0, "states_at_fermi_level_per_eV_per_atom": 0.26, "unenhanced_sommerfeld_coefficient_mJ_per_K2_per_mol_of_atoms": 0.61, "density_g_per_cm3": 5.96, "volume_Å3_per_atom": 14.25, "magnetic_order": "none", "dimensions_of_bonding": 3, "is_polar": false, "nearest_neighbours_Å": {"Ti–C": 2.14, "Ti–Se": 2.6, "Ti–In": 3.03}, "neighbours": {"Ti1": "3 C at 2.16 Å, 3 Se at 2.60 Å and 9 Ti (3 at 2.87 and 6 at 3.20 Å) [TiC₃Se₃ octahedron, angles 76 to 95°]", "Ti2": "3 C at 2.14 Å, 9 Ti (3 at 2.87 and 6 at 3.20 Å) and 3 In at 3.03 Å", "In": "6 Ti at 3.03 Å and 6 In at 3.20 Å [anticuboctahedron]", "C": "6 Ti (3 at 2.14 and 3 at 2.16 Å)", "Se": "6 Ti at 2.60 Å"}, "lowest_mixture_of_other_formulas": [{"formula": "Ti2InC", "space_group": "P6_3/mmc", "share_of_atoms": 0.5, "formation_energy_eV_per_atom": -0.794, "structure_is_from": "the Materials Project"}, {"formula": "Ti2CSe", "space_group": "P6_3/mmc", "share_of_atoms": 0.5, "formation_energy_eV_per_atom": -1.22, "structure_is_by_analogy": true}], "energy_above_that_mixture_meV_per_atom": 9}, "notes_on_the_results": {"notes": ["Through its 3 C and 3 Se, Ti1 shares a face with 1 Ti, edges with 9 Ti, and corners with 9 Ti (Ti–C/Se–Ti 138 to 179°). Through its 3 C, Ti2 shares edges with 3 Ti, and corners with 9 Ti (Ti–C–Ti 97 to 179°). That count leaves out In.", "The formation energy is relative to ω-Ti (lower in r²SCAN than its usual form), tetragonal In, graphite and trigonal Se.", "No lower state came from starting with parallel spins."]}, "run_times": {"relaxation_and_ground_state": ["The learned potential PET-MAD, first guess at the structure, which DFT may not use (8 atoms): 9 s on 4 vCPUs (AMD EPYC).", "r²SCAN single point, 5 runs (8 atoms): from 7 s (363 k-points, light settings) to 25 s (1,024 k-points) on 4 vCPUs (AMD EPYC), summing to 71 s.", "r²SCAN relaxation (8 atoms, 432 k-points, 6 steps): 21 s on 4 vCPUs (AMD EPYC).", "r²SCAN relaxation (8 atoms, 1,024 k-points, 4 steps): 9 s on 16 vCPUs (AMD EPYC).", "r²SCAN single point with band energies (8 atoms, 432 k-points, bands at 164 k-points): 26 s on 4 vCPUs (AMD EPYC).", "Together these used 11 vCPU-minutes."]}}